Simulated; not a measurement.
{"formula": "FeCl2·2H2O", "space_group": "C2/m", "property": "surface energy and band edges", "of": {"face": "(0 1 0)", "termination": "2 H, with O at 0.58 Å and FeCl2 at 2.63 Å beneath it as cut"}, "method": {"name": "r²SCAN+U+rVV10 (U = 2.5 eV on Fe) on a slab", "program": "dft", "known_error": "Magnets with a gap are untested, and on ten faces of other crystals ionisation energies were on average 0.8 eV too low in r²SCAN and 0.4 eV off in HSE06, and up to 1.7 and 1.1 too low. No slab in those tests had a U."}, "notes": ["The slab was started in the crystal's magnetic order, and no other was tried at the face.", "Layers, chains or molecules can stay where the learned potential left them, with forces under the limit, so the outer atoms' moves are unsure.", "The moments are sizes, for each element's outermost atoms, however deep those lie. Each is within a sphere whose radius is about 0.4 of its atom's shortest bond, so a change in that bond at the face changes the value by that alone.", "The cut isn't flat, but goes round some atoms.", "The cut breaks only long contacts, 15.5 H–Cl (2.18 Å) per nm², for the two new faces together.", "In the slab's middle, the orbitals that have a U started from the crystal's own filling. Near its faces they went on from a thinner slab's, which had started from that too. The free atoms were slightly shaken. The outer ions' other fillings weren't searched, and one may lie lower.", "The slab is bare and stoichiometric. A learned potential (PET-OMat) chose its cut and starting positions, from which r²SCAN+U+rVV10 relaxed it, with its middle held. A reconstruction may have been missed.", "The remaining notes are on the crystal's structure and ground state.", "In our tests on oxides, the gap in r²SCAN with a U missed measured ones by 0.5 eV on average, and was about as often too wide as too narrow.", "r²SCAN+U+rVV10 can choose the wrong magnetic order, or give one to a crystal that really has none."], "caution": "Some of these results are doubtful; see the notes after them.", "values": {"surface_energy_J_per_m2": 0.37, "ionisation_energy_eV": 5.06, "electron_affinity_eV": 1.69, "gap_at_face_eV": 3.37, "tensile_surface_stress_averaged_over_directions_N_per_m": 0.1, "outer_atoms_move_out_from_slab_middle_A": {"H": -0.48}, "moment_within_spheres_of_topmost_atoms_μB": {"Fe": 3.41}, "their_moment_within_spheres_in_the_crystal_μB": {"Fe": 3.44}}, "structure": {"cell": {"a": 7.184, "b": 8.418, "c": 3.634, "beta": 97.61}, "sites": [["Fe", "2a", 0, 0, 0], ["O", "4g", 0, 0.2437, 0], ["H", "8j", 0.0841, 0.3121, 0.1629], ["Cl", "4i", 0.2442, 0, 0.5521]], "relaxed_in": "r²SCAN+U+rVV10 (U = 2.5 eV on Fe)", "starting_structure": "a measured one from the Crystallography Open Database", "slab": {"atoms": 54, "thickness_A": 25.3, "surface_cell": {"a": 3.63, "b": 7.61, "gamma": 69.4}}}, "ground_state": {"method": "r²SCAN+U+rVV10", "program": "dft", "energy_above_hull_meV_per_atom": 0, "magnetic_order": "antiferromagnetic"}, "notes_on_the_results": {"notes": ["Relaxing moves H atoms by up to 1.4 Å, so the values are of a face that has rearranged, and may no longer end as it was cut.", "A calculation of the band edges in HSE06 failed."]}, "run_times": {"this_property": ["The learned potential PET-OMat, first guess at the structure, which DFT may not use (18 atoms): 12 s on 4 vCPUs (AMD EPYC).", "The learned potential PET-OMat, screening and relaxations of candidate slabs, 5 runs: from 1.8 min (at most 96 atoms, 1 face) to 11 min (at most 96 atoms, 11 faces) on 16 vCPUs (AMD EPYC), summing to 24 min.", "r²SCAN+U+rVV10 relaxation in a fixed cell, 9 runs (spin-polarised): from 23 s (18 atoms, 60 k-points, 5 steps) to 8.7 min (108 atoms, 6 k-points, cell with vacuum, 7 steps) on 16 vCPUs (AMD EPYC), summing to 24 min.", "r²SCAN+U+rVV10 single point, 12 runs (spin-polarised): from 7 s (18 atoms, 63 k-points) to 2.3 min (108 atoms, 9 k-points, cell with vacuum) on 16 vCPUs (AMD EPYC), summing to 8.4 min.", "r²SCAN+U+rVV10 single point with band energies, 5 runs (spin-polarised): from 7 s (18 atoms, 45 k-points, bands at 1 k-point) to 2.9 min (108 atoms, 9 k-points, bands at 20 k-points, cell with vacuum) on 16 vCPUs (AMD EPYC), summing to 7.2 min.", "HSE06 single point with band energies, 2 runs (18 atoms, 45 k-points, bands at 3 k-points, spin-polarised): 28 to 30 s each on 16 vCPUs (AMD EPYC).", "PBEsol+U single point, 2 runs (18 atoms, 12 k-points, spin-polarised): 6 s each on 4 vCPUs (AMD EPYC).", "PBEsol+U search for the lowest filling of the orbitals (18 atoms, 12 k-points, spin-polarised, light settings): 12 s on 4 vCPUs (AMD EPYC).", "HSE06 single point, with its SCF unconverged, 6 runs (spin-polarised, cell with vacuum): from 2.1 min (36 atoms, 8 k-points) to 18 min (72 atoms, 4 k-points) on 16 vCPUs (AMD EPYC), summing to 46 min.", "Together these used 30 vCPU-hours.", "These runs were for 3 cuts of its faces together."]}}